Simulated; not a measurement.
{"formula": "Y6Mg5Bi", "space_group": "Immm", "property": "plasma frequency and Fermi velocity", "method": {"name": "r²SCAN", "program": "The DFT code and BoltzTraP2 26.3.1", "known_error": "In our tests on 28 metals, its plasma frequencies missed the measured ones by 13% in the median and were mostly too high, most of all in the magnets Fe and FeSn, at 1.7 and 2.6 times the measured."}, "notes": ["BoltzTraP2 interpolated the bands from 290 irreducible k-points. The sums over the Fermi surface are at 300 K, without spin–orbit coupling. The plasma frequency is Drude's, unscreened. All electrons are taken to have one mean free path λ, which isn't calculated. Correlations that make electrons heavier are left out."], "values": {"plasma_frequency_eV": 2.51, "rms_fermi_velocity_1e5_m_per_s": 3.1, "resistivity_times_mean_free_path_1e-16_ohm_m2": 25.9, "lowest_plasma_frequency_eV": 2.02, "highest_plasma_frequency_eV": 2.93, "resistivity_times_mean_free_path_along_best_axis_1e-16_ohm_m2": 19.4, "resistivity_times_mean_free_path_along_worst_axis_1e-16_ohm_m2": 39.2}, "structure": {"cell": {"a": 5.404, "b": 7.518, "c": 16.225}, "sites": [["Y", "4g", 0, 0.2474, 0], ["Y", "8l", 0, 0.2513, 0.3323], ["Mg", "2b", 0, 0.5, 0.5], ["Mg", "4i", 0, 0, 0.1662], ["Mg", "4j", 0.5, 0, 0.3267], ["Bi", "2c", 0.5, 0.5, 0]], "relaxed_in": "r²SCAN", "starting_structure": "a calculated one from the Alexandria database"}, "ground_state": {"method": "r²SCAN", "program": "dft", "energy_above_hull_meV_per_atom": 36, "magnetic_order": "none"}, "notes_on_the_results": {"notes": ["The plasma frequency is 2.93 eV along a, 2.50 along b and 2.02 along c, with a root mean square of 2.51. On their own k-mesh, these sums have 0.69 states per eV and atom at the Fermi level.", "The resistivity times λ is 19.4 × 10⁻¹⁶ Ω m² along a, 25.9 along b and 39.2 along c, with a harmonic mean of 25.9."]}, "run_times": {"this_property": ["r²SCAN single point with band energies, 5 runs (12 atoms, 144 k-points): from 9 s (bands at 48 k-points) to 27 s (bands at 320 k-points) on 16 vCPUs (AMD EPYC), summing to 90 s.", "BoltzTraP2, band interpolation and Boltzmann transport, 3 runs (12 atoms): from 3 s (7 bands, 48 irreducible k-points) to 3 s (8 bands, 290 irreducible k-points) on 4 vCPUs (AMD EPYC), summing to 9 s.", "Together these used 25 vCPU-minutes."]}}